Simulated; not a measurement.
{"formula": "SrY4Rh5", "space_group": "P4/mmm", "property": "Bader charges", "method": {"name": "r²SCAN, with Bader's analysis of the density", "program": "our DFT code", "known_error": "In our tests on over 100 crystals, our DFT code's and VASP's mean charges of an element differed by 0.01 e in the median, and by about 0.3 e at most, in perchlorates, where our DFT code's match a calculation with all the electrons."}, "notes": ["Sites are numbered by element in the order of the structure's list, and are given only where an element's atoms differ by 0.05 e or more.", "A Bader charge is not an oxidation state: in a salt it's usually smaller, and in an alloy it also counts how the atoms share the space.", "Our own script averages the atoms' charges, and gives any maximum of the density on a bond between two like atoms of a non-metal or metalloid to those atoms.", "Electrons between the atoms, as in an electride, count as an atom's unless the density has a maximum there."], "values": {"mean_charges_e": {"Sr": 1.22, "Y": 1.61, "Rh": -1.53}, "charges_of_unlike_sites_e": {"Rh1": -1.57, "Rh2": -1.51, "Rh3": -1.54}, "mean_basin_volumes_Å3": {"Sr": 18.1, "Y": 14.5, "Rh": 26.0}}, "structure": {"cell": {"a": 3.439, "c": 17.396}, "sites": [["Sr", "1a", 0, 0, 0], ["Y", "2g", 0, 0, 0.2058], ["Y", "2g", 0, 0, 0.4022], ["Rh", "1d", 0.5, 0.5, 0.5], ["Rh", "2h", 0.5, 0.5, 0.1199], ["Rh", "2h", 0.5, 0.5, 0.3073]], "relaxed_in": "r²SCAN", "starting_structure": "a calculated one from the Alexandria database"}, "ground_state": {"method": "r²SCAN", "program": "our DFT code", "energy_above_hull_meV_per_atom": 32, "magnetic_order": "none"}, "run_times": {"this_property": ["Our DFT code, r²SCAN single point with Bader charges (10 atoms, 392 k-points): 28 s on 4 vCPUs (AMD EPYC)."]}}